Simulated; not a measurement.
{"material": "amorphous SiO₂/largely crystalline HfO₂ with an oxide layer of 50% P and 50% U", "family": "dipole layers between amorphous silica and largely crystalline hafnia", "design": {"dopant": "U", "codopant": "P", "share": 50}, "added_cations_1e14_per_cm2": {"P": 3.63, "U": 3.63}, "method": "Learned potentials made this structure. NEP89 quenched the two films, and PET-MAD relaxed them, and then, with every mass set to 25 u, melted the middle of the stack at 5000 K, held it at 3200 K for 4.5 ps, cooled it to 1400 K in 9 ps and then to 100 K, and relaxed it. r²SCAN at 500 eV (PAW, Γ point, dipole correction) then relaxed it for up to 12 steps, towards 0.12 eV/Å. Atoms tagged 0 stayed where the potentials put them, and those tagged 2 moved as one body. The undoped stacks' and crystalline oxides' values were calculated beforehand in the DFT code, with the same PAW files. A threshold shift is the vacuum step of a blank, which is the same stack with a layer of HfO₂, less this stack's. In trials with P alone, no chain of bonds joined the silica to the hafnia in 3 of 16 cells. The shift of such a cell is that of two separate faces with the oxide between them, and not of a bonded gate stack.", "check_against_measurements": "This method missed its check: for six elements, differences between mean shifts were 0.32 V off, where 0.25 was allowed and predicting no change gives 0.44. That supports a large change's direction, and not its size. The other quantities are unchecked. No measured shift was compared for P. No measured shift was compared for U.", "limits": "There is no silicon channel, gate metal or fixed charge, and the layer was put at the interface by hand. The potentials have no explicit long-range electrostatics. PET-MAD's energies favour large dipoles more than r²SCAN's do, so it probably exaggerates differences between layers. The slab's free faces can set its gap. The melt's height is fixed by an assumed volume for each oxide, which the added thickness mostly repeats.", "note": "This is one small glass. Its step scatters from glass to glass by 0.6 to 1.2 V, depending on the layer, so only the mean of many is a prediction. A state's shares are as the DFT code divides it among the atoms, and another division would give other shares.", "zero_of_the_shifts": "The blank only adds HfO₂ to HfO₂, which should shift nothing, yet its vacuum step lies 0.26 ± 0.05 V from that of the stack with no layer, for an unknown cause. So the zero of these shifts is unsure by about that much, and those from the blank were mostly more negative than the measured ones.", "threshold_shift_of_all_cells_V": {"mean": -0.467, "standard_error": 0.073, "cells": 119, "mean_from_the_stack_with_no_layer": -0.19}, "r2SCAN": {"vacuum_step_hafnia_less_silica_eV": -0.985, "slab_gap_eV": 1.634, "highest_filled_state_shares": {"O": 0.95, "Si": 0.0, "Hf": 0.05, "U": 0.0, "P": 0.0}, "lowest_empty_state_shares": {"O": 0.08, "Si": 0.0, "Hf": 0.0, "U": 0.92, "P": 0.0}, "threshold_shift_V": -0.856, "largest_force_left_eV_per_angstrom": 0.081, "dopants": {"P": {"effective_coordination_number": 3.94, "oxygen_bond_angstrom": 1.539, "share_of_its_oxygens_on_Si": 0.06, "share_of_its_oxygens_on_Hf": 0.56}, "U": {"effective_coordination_number": 3.26, "oxygen_bond_angstrom": 1.911, "share_of_its_oxygens_on_Si": 0.07, "share_of_its_oxygens_on_Hf": 0.21}}, "Si_O_Si_bridges": 47, "oxygens_on_one_Si": 2, "O_O_bonds": 0}, "structure_from_the_learned_potentials": {"cell_angstrom": [10.5, 10.5, 31.0], "elements": "O Si O Si O O Si Si O Si O Si O O O O Si O O O O Si Si O O O Si O O O O O Si O O O O Si O O O O Si O O Si Si Si O O O Si O O Si O O O O O O Si Si O O O O O Si Si Si Si O Hf O O Hf O O O Hf Hf O O O Hf O Hf O Hf O O Hf O O O O Hf O O O O O Hf Hf O O Hf Hf O O Hf Hf O Hf O O Hf O O O O O O O O Hf O Hf O Hf O O O O O O Hf O O O Hf Hf Hf O U O O P O O U O O P O O O P O U P O O O O O O O U O O O O", "tags": "001110000111110001010111100110010101011101101011111100110110000000000011112222222112121111212222121111112121222222222121111222211122121211112111111111111111111111111111111111", "positions_angstrom": [[10.264, 2.8, 5.648], [2.263, 7.018, 7.192], [4.103, 5.743, 12.893], [7.705, 0.524, 12.268], [4.041, 7.382, 10.918], [3.798, 2.827, 8.437], [10.419, 5.594, 7.688], [8.931, 3.667, 6.157], [3.517, 6.931, 6.189], [4.758, 7.157, 12.361], [5.508, 1.822, 10.068], [4.088, 2.6, 10.016], [9.082, 2.774, 10.234], [4.932, 9.966, 10.992], [2.628, 7.058, 8.773], [5.298, 7.05, 8.013], [6.586, 6.3, 8.605], [9.143, 0.062, 12.877], [7.691, 7.498, 8.67], [8.72, 6.613, 10.85], [1.378, 5.684, 7.009], [0.252, 10.465, 12.699], [4.906, 10.07, 12.624], [7.642, 4.559, 11.97], [0.61, 0.026, 11.135], [4.754, 1.205, 6.496], [3.985, 2.627, 6.833], [7.418, 0.135, 10.691], [1.29, 1.148, 13.16], [5.816, 10.239, 8.466], [1.142, 0.468, 6.278], [4.533, 8.568, 13.171], [9.658, 3.0, 8.718], [3.852, 0.749, 13.05], [2.437, 2.69, 6.284], [2.735, 3.372, 12.816], [10.167, 6.987, 8.464], [7.3, 5.99, 11.352], [4.244, 4.003, 10.807], [6.423, 10.466, 13.104], [7.506, 3.908, 5.37], [1.437, 8.11, 10.705], [5.942, 0.259, 10.0], [3.308, 9.922, 7.588], [7.774, 2.124, 12.394], [5.055, 7.336, 6.426], [0.581, 9.337, 10.081], [9.041, 7.486, 9.524], [6.384, 5.686, 10.054], [7.878, 9.587, 18.189], [9.523, 8.929, 9.981], [3.291, 4.664, 11.957], [1.452, 8.335, 6.684], [1.031, 9.946, 8.685], [2.568, 6.999, 10.375], [2.917, 1.767, 10.827], [5.306, 8.948, 6.202], [2.2, 5.57, 11.103], [6.378, 6.937, 12.284], [5.923, 6.235, 5.56], [10.247, 4.506, 8.87], [1.723, 9.815, 7.263], [6.281, 4.722, 6.132], [6.855, 5.044, 7.621], [4.933, 3.802, 6.204], [8.547, 2.899, 7.539], [9.44, 5.187, 6.466], [0.447, 2.175, 8.133], [0.943, 2.064, 6.563], [4.836, 10.209, 7.161], [2.673, 1.749, 12.47], [8.652, 3.3, 11.744], [4.232, 0.144, 21.909], [0.509, 9.42, 20.269], [0.668, 6.468, 25.566], [0.663, 8.91, 25.628], [9.418, 2.522, 25.205], [2.414, 6.517, 23.608], [4.164, 6.467, 25.565], [2.415, 1.27, 23.624], [2.414, 7.763, 25.197], [4.334, 4.119, 20.368], [9.371, 2.842, 19.786], [9.414, 9.242, 23.815], [5.903, 2.94, 19.98], [5.917, 2.522, 25.205], [5.385, 9.926, 17.804], [5.855, 1.477, 21.49], [7.568, 0.104, 22.017], [2.418, 7.095, 21.597], [5.912, 6.521, 23.607], [0.853, 3.606, 15.233], [0.667, 5.105, 24.089], [2.415, 3.988, 23.808], [7.666, 8.91, 25.63], [0.665, 3.667, 25.624], [7.671, 2.638, 21.715], [9.415, 7.766, 25.198], [9.352, 0.129, 20.152], [4.235, 7.935, 21.558], [6.514, 0.4, 19.723], [3.56, 4.058, 15.675], [4.209, 2.684, 21.864], [9.419, 6.668, 21.518], [4.165, 10.357, 24.106], [0.758, 0.145, 21.954], [9.418, 6.518, 23.611], [0.569, 4.09, 20.271], [7.666, 10.358, 24.108], [5.917, 3.993, 23.81], [7.666, 1.225, 25.582], [2.416, 2.52, 25.206], [0.665, 10.357, 24.106], [9.419, 3.988, 23.806], [7.668, 5.104, 24.087], [0.668, 1.223, 25.582], [4.163, 8.908, 25.626], [9.398, 1.55, 21.533], [4.166, 1.222, 25.581], [2.028, 6.25, 17.261], [4.062, 5.442, 21.889], [9.98, 1.421, 16.923], [0.605, 2.654, 21.699], [5.916, 9.246, 23.818], [7.669, 3.667, 25.62], [5.916, 1.274, 23.624], [5.914, 7.764, 25.197], [7.792, 4.055, 18.063], [7.77, 9.304, 20.442], [2.459, 3.304, 20.178], [4.165, 5.104, 24.089], [2.414, 9.243, 23.815], [7.727, 5.326, 21.971], [9.416, 1.269, 23.625], [9.332, 8.035, 19.873], [7.663, 6.47, 25.561], [2.394, 8.811, 20.34], [2.496, 1.553, 21.443], [0.68, 5.377, 21.912], [5.992, 5.448, 20.078], [4.164, 3.665, 25.622], [7.62, 4.131, 20.28], [4.263, 9.206, 19.62], [5.929, 6.854, 21.498], [0.378, 8.833, 18.11], [8.929, 2.774, 17.376], [2.864, 9.886, 18.006], [0.536, 7.949, 21.744], [2.64, 0.772, 18.531], [2.048, 6.107, 19.783], [0.699, 3.873, 18.06], [9.44, 7.841, 17.52], [0.996, 6.615, 14.172], [2.657, 1.882, 17.504], [2.934, 6.278, 18.474], [1.399, 0.828, 19.504], [7.92, 7.012, 17.208], [9.201, 7.059, 13.668], [10.475, 7.767, 14.159], [9.92, 3.769, 12.674], [2.177, 3.944, 16.779], [6.683, 0.097, 18.145], [6.079, 8.308, 19.99], [0.567, 8.961, 13.313], [3.76, 0.934, 19.641], [3.891, 7.423, 18.616], [8.646, 3.535, 15.367], [9.934, 5.72, 16.172], [7.098, 1.355, 17.418], [9.91, 4.891, 14.474], [7.736, 7.85, 21.863], [10.191, 8.409, 15.535], [9.392, 5.368, 19.969], [3.702, 4.908, 18.435]]}, "structure_after_r2SCAN": {"cell_angstrom": [10.5, 10.5, 31.0], "elements": "O Si O Si O O Si Si O Si O Si O O O O Si O O O O Si Si O O O Si O O O O O Si O O O O Si O O O O Si O O Si Si Si O O O Si O O Si O O O O O O Si Si O O O O O Si Si Si Si O Hf O O Hf O O O Hf Hf O O O Hf O Hf O Hf O O Hf O O O O Hf O O O O O Hf Hf O O Hf Hf O O Hf Hf O Hf O O Hf O O O O O O O O Hf O Hf O Hf O O O O O O Hf O O O Hf Hf Hf O U O O P O O U O O P O O O P O U P O O O O O O O U O O O O", "tags": "001110000111110001010111100110010101011101101011111100110110000000000011112222222112121111212222121111112121222222222121111222211122121211112111111111111111111111111111111111", "positions_angstrom": [[10.264, 2.8, 5.648], [2.263, 7.018, 7.192], [4.188, 5.784, 12.859], [7.776, 0.576, 12.257], [4.076, 7.437, 10.905], [3.798, 2.827, 8.437], [10.419, 5.594, 7.688], [8.931, 3.667, 6.157], [3.517, 6.931, 6.189], [4.817, 7.214, 12.34], [5.564, 1.865, 10.041], [4.139, 2.632, 9.999], [9.101, 2.786, 10.239], [4.99, 10.015, 10.999], [2.628, 7.058, 8.773], [5.298, 7.05, 8.013], [6.586, 6.3, 8.605], [9.211, 0.067, 12.855], [7.691, 7.498, 8.67], [8.752, 6.622, 10.839], [1.378, 5.684, 7.009], [0.319, 10.548, 12.656], [4.973, 10.121, 12.63], [7.714, 4.589, 11.99], [0.635, 0.092, 11.088], [4.754, 1.205, 6.496], [3.985, 2.627, 6.833], [7.468, 0.202, 10.678], [1.347, 1.233, 13.117], [5.816, 10.239, 8.466], [1.142, 0.468, 6.278], [4.599, 8.615, 13.162], [9.658, 3.0, 8.718], [3.917, 0.8, 13.053], [2.437, 2.69, 6.284], [2.844, 3.418, 12.786], [10.167, 6.987, 8.464], [7.339, 5.999, 11.346], [4.296, 4.054, 10.753], [6.493, 10.523, 13.094], [7.506, 3.908, 5.37], [1.463, 8.146, 10.71], [5.986, 0.299, 9.988], [3.308, 9.922, 7.588], [7.905, 2.166, 12.439], [5.055, 7.336, 6.426], [0.589, 9.359, 10.084], [9.049, 7.502, 9.516], [6.415, 5.682, 10.058], [8.621, 9.647, 18.099], [9.535, 8.938, 9.991], [3.373, 4.712, 11.923], [1.452, 8.335, 6.684], [1.031, 9.946, 8.685], [2.598, 7.041, 10.375], [2.985, 1.794, 10.819], [5.306, 8.948, 6.202], [2.249, 5.614, 11.115], [6.436, 6.989, 12.253], [5.923, 6.235, 5.56], [10.247, 4.506, 8.87], [1.723, 9.815, 7.263], [6.281, 4.722, 6.132], [6.855, 5.044, 7.621], [4.933, 3.802, 6.204], [8.547, 2.899, 7.539], [9.44, 5.187, 6.466], [0.447, 2.175, 8.133], [0.943, 2.064, 6.563], [4.836, 10.209, 7.161], [2.753, 1.8, 12.453], [8.746, 3.352, 11.755], [4.968, 0.216, 21.801], [1.236, 9.446, 20.153], [1.418, 6.535, 25.458], [1.413, 8.977, 25.52], [10.167, 2.589, 25.097], [3.164, 6.584, 23.499], [4.913, 6.534, 25.456], [3.165, 1.337, 23.515], [3.164, 7.83, 25.088], [5.054, 4.169, 20.252], [10.084, 2.884, 19.661], [10.164, 9.309, 23.706], [6.633, 2.995, 19.891], [6.667, 2.589, 25.097], [6.136, 9.989, 17.676], [6.586, 1.542, 21.399], [8.304, 0.184, 21.917], [3.148, 7.115, 21.469], [6.661, 6.588, 23.498], [1.377, 3.835, 15.109], [1.417, 5.172, 23.981], [3.165, 4.055, 23.7], [8.416, 8.977, 25.521], [1.415, 3.734, 25.516], [8.418, 2.708, 21.619], [10.164, 7.833, 25.09], [10.087, 0.158, 20.069], [4.953, 7.99, 21.416], [7.242, 0.458, 19.623], [4.141, 3.944, 15.473], [4.928, 2.746, 21.737], [10.147, 6.72, 21.42], [4.915, 10.424, 23.997], [1.532, 0.187, 21.819], [10.168, 6.585, 23.502], [1.322, 4.134, 20.166], [8.416, 10.425, 24.0], [6.666, 4.06, 23.702], [8.416, 1.292, 25.474], [3.165, 2.587, 25.098], [1.415, 10.424, 23.998], [10.169, 4.055, 23.698], [8.418, 5.171, 23.979], [1.418, 1.29, 25.474], [4.913, 8.975, 25.518], [10.131, 1.601, 21.422], [4.916, 1.289, 25.473], [2.812, 6.212, 17.094], [4.792, 5.498, 21.774], [10.694, 1.579, 16.758], [1.336, 2.706, 21.579], [6.666, 9.313, 23.71], [8.418, 3.734, 25.512], [6.666, 1.341, 23.515], [6.664, 7.831, 25.088], [8.471, 4.126, 17.983], [8.477, 9.365, 20.38], [3.187, 3.317, 20.026], [4.915, 5.171, 23.981], [3.164, 9.31, 23.706], [8.473, 5.393, 21.858], [10.166, 1.336, 23.516], [10.026, 8.089, 19.806], [8.413, 6.537, 25.452], [3.112, 8.798, 20.156], [3.235, 1.582, 21.327], [1.446, 5.435, 21.78], [6.718, 5.499, 19.985], [4.914, 3.732, 25.514], [8.346, 4.186, 20.197], [4.98, 9.197, 19.449], [6.653, 6.912, 21.395], [1.043, 8.702, 17.971], [9.621, 2.872, 17.304], [3.576, 9.898, 17.825], [1.276, 7.991, 21.627], [3.341, 0.764, 18.391], [2.849, 6.088, 19.632], [1.371, 3.926, 17.936], [10.002, 7.813, 17.516], [1.316, 6.758, 14.084], [3.348, 1.903, 17.387], [3.718, 6.246, 18.307], [2.094, 0.821, 19.34], [8.427, 7.066, 17.316], [9.494, 7.061, 13.654], [10.738, 7.853, 14.106], [10.068, 3.853, 12.592], [2.819, 3.925, 16.638], [7.422, 0.152, 18.059], [6.812, 8.353, 19.879], [0.723, 9.061, 13.241], [4.459, 0.92, 19.502], [4.661, 7.404, 18.443], [9.16, 3.57, 15.271], [10.37, 5.749, 16.138], [7.86, 1.416, 17.352], [10.302, 4.963, 14.391], [8.457, 7.915, 21.787], [10.459, 8.486, 15.477], [10.14, 5.425, 19.85], [4.475, 4.878, 18.253]]}, "run_times": ["melt and quench of 2 cells with the learned potential PET-MAD, 64 runs (174 atoms): 2,369 to 5,615 s each on 4 vCPUs (AMD EPYC, Intel Xeon).", "r²SCAN relaxation, 128 runs (174 atoms): 483 to 8,116 s each on 16 vCPUs (AMD EPYC, Intel Xeon).", "HSE06 single point, 4 runs (174 atoms): 619 to 844 s each on 16 vCPUs (AMD EPYC)."]}